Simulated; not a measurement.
{"formula": "Y8AuSe4S3", "space_group": "R-3m", "property": "Bader charges", "method": {"name": "r²SCAN, with Bader's analysis of the density", "program": "our DFT code", "known_error": "In our tests on over 100 crystals, our DFT code's and VASP's mean charges of an element differed by 0.01 e in the median, and by about 0.3 e at most, in perchlorates, where our DFT code's match a calculation with all the electrons."}, "notes": ["A Bader charge is not an oxidation state: in a salt it's usually smaller, and in an alloy it also counts how the atoms share the space.", "Our own script averages the atoms' charges, and gives any maximum of the density on a bond between two like atoms of a non-metal or metalloid to those atoms.", "Electrons between the atoms, as in an electride, count as an atom's unless the density has a maximum there.", "The values leave out spin–orbit coupling."], "structure": {"cell": {"a": 8.045, "c": 19.926}, "sites": [["Y", "6c", 0, 0, 0.2571], ["Y", "18h", 0.1654, 0.8346, 0.5881], ["Au", "3a", 0, 0, 0], ["Se", "3b", 0, 0, 0.5], ["Se", "9d", 0.5, 0, 0.5], ["S", "9e", 0.5, 0, 0]], "relaxed_in": "r²SCAN", "starting_structure": "a calculated one from the Alexandria database"}, "values": {"mean_charges_e": {"Y": 1.74, "Au": -2.41, "Se": -1.57, "S": -1.74}, "mean_basin_volumes_Å3": {"Y": 15.8, "Au": 35.5, "Se": 31.8, "S": 27.9}}, "ground_state": {"method": "r²SCAN", "program": "our DFT code", "energy_above_hull_meV_per_atom": 14, "magnetic_order": "none"}, "run_times": {"this_property": ["Our DFT code, r²SCAN single point with Bader charges (16 atoms, 700 k-points): 27 s on 16 vCPUs (AMD EPYC)."]}}